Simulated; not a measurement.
{"formula": "In4AsP3", "space_group": "P-43m", "property": "electronic permittivity and Born charges", "method": {"name": "HSE06 perturbation theory, with the ions held, on the structure from r²SCAN+rVV10", "program": "dft", "known_error": "In our tests of HSE06 on 19 crystals without moments, the electronic permittivity was typically 2% from the measured one, and at worst 35% too low."}, "notes": ["The indices and the reflectance, at normal incidence, hold well below the gap and above the vibrations, and the polarisability is by Clausius and Mossotti's relation.", "Tensors have x along a and y in the plane of a and b, and a Born tensor is that of the atom at its site's listed position, with a row for each direction of the field.", "The structure's stability wasn't tested in HSE06."], "caution": "Some of these results are doubtful; see the notes after them.", "values": {"electronic_permittivity": 9.6, "refractive_index": 3.1, "principal_refractive_indices": [3.098, 3.098, 3.098], "birefringence": 0.0, "reflectance_below_the_gap": 0.262, "electronic_polarisability_Å3_per_formula_unit": 37.0, "electronic_permittivity_tensor": [[9.6, 0, 0], [0, 9.6, 0], [0, 0, 9.6]], "born_charges_e": [{"site": "In", "mean": 2.58, "tensor": [[2.58, 0.01, 0.01], [0.01, 2.58, 0.01], [0.01, 0.01, 2.58]]}, {"site": "As", "mean": -2.3}, {"site": "P", "mean": -2.67, "tensor": [[-2.74, 0, 0], [0, -2.64, 0], [0, 0, -2.64]]}]}, "structure": {"cell": {"a": 5.934}, "sites": [["In", "4e", 0.2539, 0.2539, 0.2539], ["As", "1a", 0, 0, 0], ["P", "3c", 0, 0.5, 0.5]], "relaxed_in": "r²SCAN+rVV10", "starting_structure": "an ordered model of a disordered alloy, made by putting other elements into a structure from the Materials Project or the Crystallography Open Database and relaxing it with the learned potential PET-OMat"}, "ground_state": {"method": "r²SCAN+rVV10", "program": "dft", "energy_above_hull_meV_per_atom": 4, "magnetic_order": "none"}, "notes_on_the_results": {"notes": ["Where the gap without exact exchange is narrow or closed, as it is here, HSE06's electronic permittivity can be far off.", "The remaining notes are on the crystal's structure and ground state.", "At its size, the gap in r²SCAN+rVV10 is typically 20 to 40% too narrow, by our tests, and can be under half the real one."]}, "run_times": {"this_property": ["HSE06 single point (8 atoms, 54 k-points): 13 s on 16 vCPUs (AMD EPYC).", "HSE06 DFPT permittivity and Born charges with their ground state (8 atoms, 54 k-points, 768-point non-uniform k-mesh for the field's response in a reduced basis, 2×2×2 k-mesh for the exact exchange in that response): 7.5 min on 32 vCPUs (AMD EPYC).", "Together these used 4.1 vCPU-hours."]}}